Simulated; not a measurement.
{"formula": "ZnGa2O4", "space_group": "Fd-3m", "property": "band gap under pressure", "method": {"name": "r²SCAN, from cells of slightly less and more volume with the shape and atoms relaxed, at 0 K", "program": "dft", "known_error": "In our tests of r²SCAN on nine mostly stiff crystals without moments, the gap's dE/d ln V was on average 1.0 eV from the measured one and its dE/dP 7 meV per GPa, though a soft crystal's error per GPa can be many times that."}, "notes": ["The remaining notes are on the crystal's structure and ground state.", "The gap in r²SCAN is typically 20 to 30% too narrow, by our tests."], "caution": "The crystal's structure or ground state is in some doubt; see the notes after the results.", "structure": {"origin_choice": 2, "cell": {"a": 8.328}, "sites": [["Zn", "8a", 0.125, 0.125, 0.125], ["Ga", "16d", 0.5, 0.5, 0.5], ["O", "32e", 0.2616, 0.2616, 0.2616]], "relaxed_in": "r²SCAN", "starting_structure": "a calculated one from the Materials Project"}, "values": {"gap_slope_with_pressure_meV_per_GPa": 36.3, "gap_slope_with_log_volume_eV": -7.19, "least_direct_gap_slope_with_log_volume_eV": -7.35, "hydrostatic_bulk_modulus_GPa": 198}, "measured": ["Measured: bulk modulus 233 GPa (spinel)."], "ground_state": {"method": "r²SCAN", "program": "dft", "energy_above_hull_meV_per_atom": 0, "band_gap_eV": 3.24, "magnetic_order": "none"}, "notes_on_the_results": {"notes": ["With 2% less and more volume (steps of 0.02 in ln V), and the shape and atoms relaxed, the pressure changes by +4.13 and −3.78 GPa, which is a bulk modulus of 198 GPa.", "The r²SCAN gap changes by +145 meV when squeezed and by −143 meV when stretched, so dE/d ln V is −7.19 eV and dE/dP is 36.3 meV per GPa.", "The least direct gap changes by +148 meV when squeezed and by −146 meV when stretched, so its dE/d ln V is −7.35 eV and its dE/dP is 37.1 meV per GPa.", "The remaining notes are on the crystal's structure and ground state.", "Learned potentials relaxed some other structures of this formula and put them higher, and DFT didn't calculate them, so one may still be lower."]}, "run_times": {"this_property": ["r²SCAN relaxation in a fixed cell, 2 runs (14 atoms, 7×7×7 k-mesh): 3 s (1 step) and 5 s (3 steps) on 16 vCPUs.", "r²SCAN relaxation in a fixed cell (14 atoms, 7×7×7 k-mesh, 3 steps): 31 s on 4 vCPUs (AMD EPYC).", "r²SCAN single point with band energies, 3 runs (14 atoms, 4×4×4 k-mesh, bands at 24 k-points): 4 to 5 s each on 4 vCPUs (AMD EPYC), summing to 14 s.", "Together these used 5.1 vCPU-minutes."]}}